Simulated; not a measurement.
{"series": "Ar crossing amorphous Ti–Si–N with 43 to 50% N", "what_changes": "the share of Si", "about": "These values are gathered from the members' own records, and the series may have further members that aren't given here. A pair of members is compared in the methods that have both. The methods disagree on it if two put it in opposite orders, each by more than any stated margin, and it's otherwise too close to tell if one is within that margin. Signs are counted likewise. A percentage is null where the mean size is within the margin. Agreement between methods doesn't show that they're right.", "quantities": [{"quantity": "the solution energy at a cell's lowest site, from the element's gas (or diamond, or α-boron), in eV", "methods_and_checks": ["Plane-wave PAW DFT in VASP 6.6.1, as means over periodic cells of 100 to 120 atoms that learned potentials quenched. The learned potential PET-MAD-S 1.6 mapped the guest's sites and hops. r²SCAN chose among them, and relaxed the lowest site and the highest saddle. PBEsol and RPBE are single points on those structures, scaled to their own volumes of the host, and may themselves prefer others. No value includes vibrations, and the search can miss a lower site or chain. Between the cells of one glass, the activation energy of diffusion has a standard deviation of about 15%. The solution energy's is 0.06 eV for H in alloys and 0.2 eV in nitrides and carbides (of a typical 0.4 eV), 0.2 to 0.3 eV for N, O and F (about 10%), 0.3 to 0.4 eV for B, C and Cl (35 to 50%), and 0.2, 0.45 and 0.7 eV for He, S and Ar (about 20%). Br's is 0.7 eV, as large as its typical value. A smaller difference between two hosts may be chance. This sort of case hasn't been checked against measurements. For H in metallic glasses, the same calculation mostly gave barriers that were too high, by 30 to 80%, and too low a D."], "members": [{"member": "amorphous TiN", "note": "The mean activation energies are over only 1 of the 2 cells. Its record lists doubts.", "r²SCAN": 2.44, "PBEsol": 2.24, "RPBE": 3.02}, {"member": "amorphous Ti₃₅Si₂₂N₄₃", "note": "The mean activation energies are over only 1 of the 3 cells. Its record lists doubts.", "r²SCAN": 2.24, "PBEsol": 1.87, "RPBE": 2.62}], "agreement": {"margin": 0.05, "all methods": {"on_each_member's_sign": {"agree": 2, "disagree": 0}, "on_each_pair's_order": {"agree": 1, "disagree": 0}}, "PBEsol against r²SCAN": {"on_each_member's_sign": {"agree": 2, "disagree": 0}, "on_each_pair's_order": {"agree": 1, "disagree": 0}, "mean_difference": -0.285, "mean_absolute_difference_as_percent_of_the_mean_size": 12.2, "mean_absolute_difference_in_changes_between_members_as_percent_of_their_mean_size": 85.0}, "RPBE against r²SCAN": {"on_each_member's_sign": {"agree": 2, "disagree": 0}, "on_each_pair's_order": {"agree": 1, "disagree": 0}, "mean_difference": 0.48, "mean_absolute_difference_as_percent_of_the_mean_size": 20.5, "mean_absolute_difference_in_changes_between_members_as_percent_of_their_mean_size": 100.0}}}, {"quantity": "the activation energy of permeation: the highest saddle on the lowest endless chain, from the element's gas (or diamond, or α-boron), in eV", "methods_and_checks": ["Plane-wave PAW DFT in VASP 6.6.1, as means over periodic cells of 100 to 120 atoms that learned potentials quenched. The learned potential PET-MAD-S 1.6 mapped the guest's sites and hops. r²SCAN chose among them, and relaxed the lowest site and the highest saddle. PBEsol and RPBE are single points on those structures, scaled to their own volumes of the host, and may themselves prefer others. No value includes vibrations, and the search can miss a lower site or chain. Between the cells of one glass, the activation energy of diffusion has a standard deviation of about 15%. The solution energy's is 0.06 eV for H in alloys and 0.2 eV in nitrides and carbides (of a typical 0.4 eV), 0.2 to 0.3 eV for N, O and F (about 10%), 0.3 to 0.4 eV for B, C and Cl (35 to 50%), and 0.2, 0.45 and 0.7 eV for He, S and Ar (about 20%). Br's is 0.7 eV, as large as its typical value. A smaller difference between two hosts may be chance. This sort of case hasn't been checked against measurements. For H in metallic glasses, the same calculation mostly gave barriers that were too high, by 30 to 80%, and too low a D."], "members": [{"member": "amorphous TiN", "note": "The mean activation energies are over only 1 of the 2 cells. Its record lists doubts.", "r²SCAN": 7.55, "PBEsol": 7.06, "RPBE": 7.67}, {"member": "amorphous Ti₃₅Si₂₂N₄₃", "note": "The mean activation energies are over only 1 of the 3 cells. Its record lists doubts.", "r²SCAN": 7.53, "PBEsol": 6.87, "RPBE": 7.47}], "agreement": {"margin": 0.05, "all methods": {"on_each_member's_sign": {"agree": 2, "disagree": 0}, "on_each_pair's_order": {"agree": 0, "disagree": 0, "too_close_to_tell": 1}}, "PBEsol against r²SCAN": {"on_each_member's_sign": {"agree": 2, "disagree": 0}, "on_each_pair's_order": {"agree": 0, "disagree": 0, "too_close_to_tell": 1}, "mean_difference": -0.575, "mean_absolute_difference_as_percent_of_the_mean_size": 7.6, "mean_absolute_difference_in_changes_between_members_as_percent_of_their_mean_size": null}, "RPBE against r²SCAN": {"on_each_member's_sign": {"agree": 2, "disagree": 0}, "on_each_pair's_order": {"agree": 0, "disagree": 0, "too_close_to_tell": 1}, "mean_difference": 0.03, "mean_absolute_difference_as_percent_of_the_mean_size": 1.2, "mean_absolute_difference_in_changes_between_members_as_percent_of_their_mean_size": null}}}, {"quantity": "the activation energy of diffusion: the highest saddle on the lowest endless chain, over the lowest site, in eV", "methods_and_checks": ["Plane-wave PAW DFT in VASP 6.6.1, as means over periodic cells of 100 to 120 atoms that learned potentials quenched. The learned potential PET-MAD-S 1.6 mapped the guest's sites and hops. r²SCAN chose among them, and relaxed the lowest site and the highest saddle. PBEsol and RPBE are single points on those structures, scaled to their own volumes of the host, and may themselves prefer others. No value includes vibrations, and the search can miss a lower site or chain. Between the cells of one glass, the activation energy of diffusion has a standard deviation of about 15%. The solution energy's is 0.06 eV for H in alloys and 0.2 eV in nitrides and carbides (of a typical 0.4 eV), 0.2 to 0.3 eV for N, O and F (about 10%), 0.3 to 0.4 eV for B, C and Cl (35 to 50%), and 0.2, 0.45 and 0.7 eV for He, S and Ar (about 20%). Br's is 0.7 eV, as large as its typical value. A smaller difference between two hosts may be chance. This sort of case hasn't been checked against measurements. For H in metallic glasses, the same calculation mostly gave barriers that were too high, by 30 to 80%, and too low a D."], "members": [{"member": "amorphous TiN", "note": "The mean activation energies are over only 1 of the 2 cells. Its record lists doubts.", "r²SCAN": 5.33, "PBEsol": 5.07, "RPBE": 4.91}, {"member": "amorphous Ti₃₅Si₂₂N₄₃", "note": "The mean activation energies are over only 1 of the 3 cells. Its record lists doubts.", "r²SCAN": 4.6, "PBEsol": 4.05, "RPBE": 4.16}], "agreement": {"margin": 0.05, "all methods": {"on_each_member's_sign": {"agree": 2, "disagree": 0}, "on_each_pair's_order": {"agree": 1, "disagree": 0}}, "PBEsol against r²SCAN": {"on_each_member's_sign": {"agree": 2, "disagree": 0}, "on_each_pair's_order": {"agree": 1, "disagree": 0}, "mean_difference": -0.405, "mean_absolute_difference_as_percent_of_the_mean_size": 8.2, "mean_absolute_difference_in_changes_between_members_as_percent_of_their_mean_size": 39.7}, "RPBE against r²SCAN": {"on_each_member's_sign": {"agree": 2, "disagree": 0}, "on_each_pair's_order": {"agree": 1, "disagree": 0}, "mean_difference": -0.43, "mean_absolute_difference_as_percent_of_the_mean_size": 8.7, "mean_absolute_difference_in_changes_between_members_as_percent_of_their_mean_size": 2.7}}}]}